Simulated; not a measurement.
{"what": "The least recoil energy that knocks F off a surface, as in sputtering and in the ion step of plasma atomic layer etching", "surface": "Si(100)-(2×1), with one H on each dimer atom, then modified (H replaced by F: 6 in the cell, or 5.1 per nm²)", "kick": "It's given to the F atom, along the outward normal.", "series": "Other records change the material, its ending, the modifier, its coverage, the kicked atoms or the angle.", "method": "Born–Oppenheimer molecular dynamics in plane-wave PAW DFT, with r²SCAN in VASP, a cutoff of 400 eV and no dipole correction. It has a shifted 2×2 mesh, Gaussian smearing of 0.08 eV, whose free energy it follows, and the PAW files F, H and Si.", "search": "The kicked atoms are given one common velocity, and the rest start still, at 0 K. Velocity Verlet moves them on VASP's forces, with no thermostat and a time step that keeps each move under about 0.1 Å. As bonds stretch, the electrons are solved again from spin-polarised starts, and a lower state is taken. A trial near the threshold then goes back to about where that state became the lower. The energy that it still gains is added to the outward motion of the kicked atoms and their ligands. A trial ends once the leading atom has turned back, or has come clear, with whatever it carries, by 2.5 Å more than the covalent radii's sum and at least 4 Å, or by 0.8 Å less once it's over the whole slab and pulled by under 0.2 eV/Å. One that does neither in 1.6 ps or 700 steps, or that nears the slab's next image, counts as not leaving. One that is clear counts as leaving if it has energy to spare. That is its kinetic energy along the normal, less the binding that remains and the numerical drift of the total energy, of which a hot molecule, or one with atoms that weren't kicked, is charged only its rise's share. The binding comes from the slab and the fragment calculated apart, each neutral and as it stands. Kicks are tried until one that takes it off and one that doesn't lie within 6%. That assumes that a stronger kick never does less, which can fail where the atom runs into others or can take them with it. Where that seemed likely, a weaker kick was tried too.", "limits": "This is one site and one direction, and counts only the first flight. What leaves is taken to be neutral, and the electrons stay in their lowest state that was found. Their total spin is free to change, which a real flight may be too quick for, and would then cost more. There are no vibrations, which would spread the threshold, and no spin–orbit coupling, which would lower it for a heavy open-shell atom. It isn't the ion energy at which sputtering begins, since an ion passes on only part of its energy, and that has to be turned outwards.", "check_against_measurements": "Three thresholds in r²SCAN were checked against electron-beam damage. A threshold's largest part is the energy to free an atom, which was checked by 24 elements' cohesive energies, without zero-point or spin–orbit terms. In r²SCAN those are a mean of 0.36 eV (6%) off, and the differences between elements 0.51 eV (25%), of which 94% have the right sign. The three thresholds meet the marks that were set beforehand, but those differences miss theirs, of 20%, so a comparison between elemental solids is rough. Its bonds to other elements weren't checked.", "slab": "F₆H₁₈Si₅₆, over 118 Å². The slab was cut from the bulk crystal, with 7 atomic layers and an H-capped back. The lowest 2 layers and their H are held. Of the surface before its modification: This is the flat monohydride, whereas a wafer that was last cleaned in HF is rougher and richer in H. The modified layer is the lowest, in r²SCAN+rVV10 in our DFT code, of those that learned potentials proposed after 6,988 trial structures. A plasma leaves a layer that is less ordered, and often thicker. Its lattice is r²SCAN+rVV10's, from our DFT code. Its free atoms were relaxed in r²SCAN in VASP, to a largest force of 0.04 eV/Å.", "threshold_in_r²SCAN": {"eV": 6.72, "between_eV": [6.489, 6.846], "found": "where the spare energy vanishes, by interpolation", "the_F_leaves_just_above_it_as": "F", "ratio_to_the_frozen_removal_energy": 1.17}, "the_kicked_atoms": {"about": "In r²SCAN, before the kick. Bonds are judged by distance, up to 1.25 times the covalent radii's sum, but none is counted between a compound's cations, and only one for an H on a non-metal. Bader's charges scatter by about 0.1 e between like atoms, and divide a bond between the host's own atoms unreliably.", "kicked_mass_Da": 19.0, "depth_of_the_F_under_the_highest_atom_Å": 0.0, "bonds_to_the_rest_Å": {"F–Si": [1.61]}, "Bader_charges_e": {"the_kicked_F": -0.85, "mean_of_the_atoms_that_hold_it": {"Si": 0.8}}, "the_slab's_gap_on_these_k_points_eV": 1.49}, "frozen_removal_energy": {"about": "The energy to take the kicked atoms far away with every atom frozen, theirs and the slab's, as single points on the r²SCAN structure. The slab and the free atoms are each neutral, and each the lowest that a few starting spins led to. The other methods start from r²SCAN's electronic states, and only rVV10 has long-range dispersion. Nothing relaxes, so it's more than a desorption energy.", "eV": {"r²SCAN": 5.74, "r²SCAN+rVV10": 5.78, "PBEsol": 6.11, "RPBE": 5.52, "HSE06": 5.64}, "the_methods": "agree that it costs energy", "spread_eV": 0.59, "spread_%_of_r²SCAN's": 10.2, "moments_in_r²SCAN_μB": {"free F": 1, "the slab that is left": 1.0}}, "trials_in_r²SCAN": [{"kick_eV": 6.489, "outcome": "F comes clear, but would fall back", "after_fs": 89, "steps_calculated": 67, "highest_rise_Å": 2.97, "kinetic_energy_along_the_normal_eV": 0.2, "binding_that_remains_eV": 0.47, "spare_eV": -0.32, "gained_by_changes_of_spin_state_eV": 0.04, "drift_of_the_total_energy_%_of_the_kick": 0.7}, {"kick_eV": 6.846, "outcome": "F leaves", "after_fs": 69, "steps_calculated": 52, "highest_rise_Å": 2.99, "kinetic_energy_along_the_normal_eV": 0.67, "binding_that_remains_eV": 0.46, "spare_eV": 0.17, "gained_by_changes_of_spin_state_eV": 0.03, "drift_of_the_total_energy_%_of_the_kick": 0.6}, {"kick_eV": 8.34, "outcome": "F leaves", "after_fs": 47, "steps_calculated": 35, "highest_rise_Å": 2.95, "kinetic_energy_along_the_normal_eV": 2.44, "binding_that_remains_eV": 0.43, "spare_eV": 1.96, "gained_by_changes_of_spin_state_eV": 0.1, "drift_of_the_total_energy_%_of_the_kick": 0.5}], "the_slowest_flight_that_left": {"about": "In r²SCAN, after the kick of 6.846 eV. The rise, the kinetic energy and the pull are along the normal, for the centre of mass of the kicked atoms with any ligands that hung on them, less any that have broken away. Their moment is that within the PAW spheres, which hold only part of it.", "columns": ["fs", "rise_Å", "kinetic_energy_eV", "the_cell's_potential_energy_eV", "pull_back_eV_per_Å", "moment_μB"], "rows": [[6.76, 0.53, 5.19, 1.61, 4.07, 0.0], [14.92, 1.06, 3.26, 3.32, 3.11, 0.0], [23.92, 1.52, 2.02, 4.43, 2.29, 0.0], [35.92, 2.0, 1.27, 5.24, 1.17, 0.49], [52.42, 2.53, 0.84, 5.73, 0.48, 0.56]], "hardest_pull_eV_per_Å": 4.07, "at_a_rise_of_Å": 0.45, "as_F_comes_clear": {"angle_from_the_normal_deg": 18, "kinetic_energy_of_its_sideways_motion_eV": 0.07, "kinetic_energy_of_the_slab_eV": 0.33, "largest_move_of_an_atom_of_the_slab_Å": 0.47}}, "least_energy_of_a_particle_that_could_give_the_kick": {"about": "By the kinematics of one elastic head-on collision, from the r²SCAN threshold. They hold only for one direct hit from behind the atom, as by an electron that has crossed a thin foil, and aren't thresholds for a plasma's ions.", "an_ion_eV": {"He": 11.7, "Ne": 6.73, "Ar": 7.69, "Kr": 11.2, "Xe": 15.2}, "an_electron_keV": 55.2}, "tests_of_the_method": {"The frozen removal energy in r²SCAN on a Γ-centred 3×3 mesh": {"eV": 5.75, "difference_eV": 0.0, "difference_%": 0.0}, "The whole search in r²SCAN in a cell of twice the area, which may have fewer k-points": {"eV": 6.68, "difference_eV": -0.05, "difference_%": -0.7, "between_eV": [6.531, 6.89]}}, "structure": {"about": "In Å, with atoms counted from 0.", "cell": [[10.872, 0.0, 0.0], [0.0, 10.872, 0.0], [0.0, 0.0, 24.4]], "symbols": ["Si", "Si", "Si", "Si", "Si", "Si", "Si", "Si", "Si", "Si", "Si", "Si", "Si", "Si", "Si", "Si", "H", "H", "H", "H", "H", "H", "H", "H", "H", "H", "H", "H", "H", "H", "H", "H", "Si", "Si", "Si", "Si", "Si", "Si", "Si", "Si", "Si", "Si", "Si", "Si", "Si", "Si", "Si", "Si", "Si", "Si", "Si", "Si", "Si", "Si", "Si", "Si", "Si", "Si", "Si", "Si", "Si", "Si", "Si", "Si", "Si", "Si", "Si", "Si", "Si", "Si", "Si", "Si", "F", "F", "H", "F", "F", "F", "H", "F"], "positions": [[5.436, 5.436, 2.928], [8.154, 8.154, 2.928], [5.436, 0.0, 2.928], [8.154, 2.718, 2.928], [0.0, 5.436, 2.928], [2.718, 8.154, 2.928], [0.0, 0.0, 2.928], [2.718, 2.718, 2.928], [9.513, 6.795, 4.287], [1.359, 9.513, 4.287], [9.513, 1.359, 4.287], [1.359, 4.077, 4.287], [4.077, 6.795, 4.287], [6.795, 9.513, 4.287], [4.077, 1.359, 4.287], [6.795, 4.077, 4.287], [4.63, 4.63, 2.006], [6.242, 6.242, 2.006], [7.348, 7.348, 2.006], [8.959, 8.959, 2.006], [4.632, 10.068, 2.0], [6.239, 0.804, 2.0], [7.35, 1.914, 2.0], [8.957, 3.522, 2.0], [0.804, 6.239, 2.0], [10.068, 4.632, 2.0], [3.522, 8.957, 2.0], [1.914, 7.35, 2.0], [0.806, 0.806, 2.006], [10.066, 10.066, 2.006], [1.912, 1.912, 2.006], [3.524, 3.524, 2.006], [8.174, 5.415, 5.642], [0.021, 8.133, 5.643], [8.136, 0.018, 5.644], [10.848, 2.741, 5.643], [1.361, 6.793, 7.07], [4.075, 9.515, 7.077], [1.357, 1.361, 6.92], [4.079, 4.076, 6.931], [0.005, 5.438, 8.468], [2.716, 8.15, 8.468], [0.01, 0.0, 8.249], [2.718, 2.708, 8.248], [4.142, 6.73, 9.723], [6.86, 9.449, 9.723], [4.023, 1.425, 9.729], [6.729, 4.132, 9.729], [3.239, 4.916, 10.923], [5.946, 7.644, 10.921], [2.221, 0.498, 10.92], [4.944, 3.21, 10.957], [13.61, -0.02, 5.642], [5.456, 2.697, 5.643], [13.572, -5.418, 5.644], [16.284, -2.694, 5.643], [6.797, 1.357, 7.07], [9.511, 4.079, 7.077], [6.793, -4.075, 6.92], [9.515, -1.36, 6.931], [5.441, 0.002, 8.468], [8.152, 2.714, 8.468], [5.446, -5.435, 8.249], [8.154, -2.727, 8.248], [9.577, 1.294, 9.723], [12.296, 4.013, 9.723], [9.459, -4.011, 9.729], [12.165, -1.304, 9.729], [8.674, -0.52, 10.923], [11.382, 2.208, 10.921], [7.657, -4.938, 10.92], [10.379, -2.225, 10.957], [8.258, -0.104, 12.425], [8.045, 5.547, 12.439], [5.306, 2.848, 12.353], [2.609, 0.111, 12.439], [5.555, 8.036, 12.436], [2.822, 5.332, 12.425], [10.741, -2.588, 12.353], [10.991, 2.6, 12.436]], "held_atoms": [0, 1, 2, 3, 4, 5, 6, 7, 8, 9, 10, 11, 12, 13, 14, 15, 16, 17, 18, 19, 20, 21, 22, 23, 24, 25, 26, 27, 28, 29, 30, 31], "kicked_atoms": [73], "direction_of_the_kick": [0, 0, 1], "moves_of_over_0.2_Å_by_the_end_of_the_trial_at_6.846_eV": {"Si 47": [0.1, 0.08, 0.24], "Si 66": [-0.08, -0.1, 0.24], "Si 70": [0.04, -0.04, 0.47], "F 73": [-0.34, 0.35, 2.99]}}, "run_times": ["r²SCAN relaxation in VASP, 2 runs (80 to 160 atoms): 296 to 501 s each on 32 vCPUs (AMD EPYC).", "single point in VASP (r²SCAN), 9 runs (79 to 159 atoms): 85 to 595 s each on 32 vCPUs (AMD EPYC, Intel Xeon).", "single points of a free atom or molecule in VASP, in several spin states (r²SCAN) (1 atoms): 45 s on 16 vCPUs (AMD EPYC).", "a leg of a r²SCAN trajectory in VASP, 11 runs (80 to 160 atoms): 1,148 to 5,134 s each on 32 vCPUs (AMD EPYC, Intel Xeon).", "single points in VASP (r²SCAN, r²SCAN+rVV10, PBEsol, RPBE), 2 runs (79 to 80 atoms): 188 to 200 s each on 32 vCPUs (Intel Xeon).", "single points of a free atom or molecule in VASP, in several spin states (r²SCAN, r²SCAN+rVV10, PBEsol, RPBE) (1 atoms): 59 s on 16 vCPUs (AMD EPYC).", "r²SCAN single point in VASP, with Bader's charges by critic2 (80 atoms): 139 s on 32 vCPUs (Intel Xeon).", "single points in VASP (r²SCAN, HSE06), 2 runs (79 to 80 atoms): 710 to 1,527 s each on 32 vCPUs (AMD EPYC, Intel Xeon).", "single points of a free atom or molecule in VASP, in several spin states (r²SCAN, HSE06) (1 atoms): 47 s on 16 vCPUs (AMD EPYC)."]}